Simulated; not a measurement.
{"formula": "TeSeO", "space_group": "P2_1/m", "property": "band gap", "method": {"name": "HSE06, without phonons or spin–orbit coupling, but for the values that name the coupling", "program": "dft", "known_error": "In our tests on 150 semiconductors to which it gave 1 to 4 eV, HSE06 missed the measured gap by 0.3 eV on average, and was up to about 1 eV too narrow in ionic ones."}, "notes": ["HSE06's band edges were sought on its k-mesh, at points where the ground state's bands lie at or near their edges, and where its own levels pointed to a narrower gap. So a place that symmetry doesn't fix is usually taken from those bands, and is only rough.", "The change that spin–orbit coupling makes to the gap is from HSE06 made self-consistent with it.", "In our tests on 16 gaps under 4 eV, HSE06 with the coupling was 0.2 eV narrower than measured on average, and it can be 1 eV narrower in an ionic crystal.", "Coordinates of k are in the reciprocal axes of the conventional cell."], "structure": {"cell": {"a": 4.264, "b": 3.704, "c": 7.868, "beta": 96.28}, "sites": [["Te", "2e", 0.0633, 0.25, 0.3232], ["Se", "2e", 0.2778, 0.25, 0.8499], ["O", "2e", 0.7828, 0.25, 0.4998]], "relaxed_in": "r²SCAN+rVV10", "starting_structure": "a calculated one from the Alexandria database"}, "values": {"band_gap_eV": 1.94, "gap_type": "indirect", "valence_top_at": "near k = (0.38, 0, −0.04)", "conduction_bottom_at": "near k = (0.29, 0, 0.25)", "least_direct_gap_eV": 2.08, "least_direct_gap_at": "near k = (0.35, 0, 0.13)", "band_gap_with_spin_orbit_eV": 1.85, "least_direct_gap_with_spin_orbit_eV": 1.98}, "ground_state": {"method": "r²SCAN+rVV10", "program": "dft", "energy_above_hull_meV_per_atom": 82, "band_gap_eV": 1.51, "band_gap_with_spin_orbit_eV": 1.43, "magnetic_order": "none"}, "notes_on_the_results": {"notes": ["At their nearest, the two edges' k-points lie 0.25 Å⁻¹ apart."]}, "run_times": {"this_property": ["HSE06 single point with band energies, 2 runs (6 atoms): 10 s (32 k-points, bands at 3 k-points) and 14 s (72 k-points, bands at 8 k-points) on 16 vCPUs (AMD EPYC).", "HSE06+SOC single point with band energies (6 atoms, 32 k-points, bands at 3 k-points): 43 s on 16 vCPUs (AMD EPYC).", "Together these used 18 vCPU-minutes."]}}